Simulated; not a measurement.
{"formula": "Rb2Pb2Se2S", "space_group": "C2/m", "property": "relaxed structure and formation energy", "method": {"name": "r²SCAN+rVV10", "program": "dft"}, "notes": ["A learned potential took the relaxation's first steps, and DFT finished it. No distortion of lower symmetry was looked for, except any that an order of spins or orbitals brings, so the crystal may be unstable against one.", "The values with spin–orbit coupling rest on a further run, with no atom moved. All the others leave it out. In our tests on four compounds of Pb, formation energies lay 0.12 eV per atom below measured enthalpies on average without the coupling, and 0.03 below with it.", "The hull is built from a list of measured and predicted phases of these elements, in the same method. Most of those were relaxed by a learned potential and then loosely by DFT, which in a few left the potential's cell as it was.", "Without spin–orbit coupling, which lowers free atoms of Tl, Pb, Bi and Po, the cohesive energy is too high.", "The formation energy is relative to bcc Rb, fcc Pb, trigonal Se and orthorhombic S₈.", "Our list of phases has no other structure of this formula, so none was compared.", "Without spin–orbit coupling, the gap in r²SCAN+rVV10 of a compound of Pb, Bi or Po can be far wider than the real one, as it is in PbTe and Bi₂Te₃.", "With spin–orbit coupling a gap in r²SCAN+rVV10 is usually too narrow, so it needn't be nearer the real one than the gap without."], "structure": {"cell": {"a": 15.063, "b": 4.63, "c": 8.047, "beta": 117.14}, "sites": [["Rb", "4i", 0.4622, 0, 0.2485], ["Pb", "4i", 0.2003, 0, 0.2679], ["Se", "4i", 0.1531, 0, 0.5633], ["S", "2a", 0, 0, 0]], "relaxed_in": "r²SCAN+rVV10", "before_relaxation": {"source": "a calculated one from the Alexandria database", "space_group": "C2/m", "cell": {"a": 15.549, "b": 4.727, "c": 8.392, "beta": 119.1}, "sites": [["Rb", "4i", 0.4626, 0, 0.2411], ["Pb", "4i", 0.1977, 0, 0.2829], ["Se", "4i", 0.1566, 0, 0.5782], ["S", "2a", 0, 0, 0]]}}, "values": {"formation_energy_eV_per_atom": -0.882, "energy_above_hull_meV_per_atom": 73, "cohesive_energy_eV_per_atom": 3.22, "band_gap_eV": 1.1, "gap_is_direct": false, "least_direct_gap_eV": 1.4, "density_g_per_cm3": 5.16, "volume_Å3_per_atom": 35.68, "magnetic_order": "none", "formation_energy_with_spin_orbit_eV_per_atom": -0.835, "band_gap_with_spin_orbit_eV": 0.81, "least_direct_gap_with_spin_orbit_eV": 1.12, "dimensions_of_bonding": 3, "is_polar": false, "nearest_neighbours_Å": {"Pb–Se": 2.77, "Pb–S": 2.8, "Rb–S": 3.27}, "neighbours": {"Rb": "2 S at 3.27 Å (90° apart), 4 Se (2 at 3.62 and 2 at 3.66 Å) and 1 Rb at 3.67 Å [distorted RbS₂Se₄ trigonal prism]", "Pb": "3 Se (1 at 2.77 and 2 at 3.06 Å) and 1 S at 2.80 Å [PbSe₃S, with angles of 92, 93, 98 and 131°]", "Se": "3 Pb (1 at 2.77 and 2 at 3.06 Å) and 4 Rb (2 at 3.62 and 2 at 3.66 Å)", "S": "2 Pb at 2.80 Å (180° apart) and 4 Rb at 3.27 Å"}, "lowest_mixture_of_other_formulas": [{"formula": "Rb2Pb2Se3", "space_group": "C2/c", "share_of_atoms": 0.667, "formation_energy_eV_per_atom": -0.952, "structure_is_from": "OQMD"}, {"formula": "Rb2Pb2S3", "space_group": "C2/c", "share_of_atoms": 0.333, "formation_energy_eV_per_atom": -0.96, "structure_is_from": "OQMD"}], "energy_above_that_mixture_meV_per_atom": 73}, "notes_on_the_results": {"notes": ["Through its 3 Se and 1 S, Pb shares edges with 2 Pb, and corners with 3 Pb (Pb–Se/S–Pb 98 to 180°). That count leaves out Rb.", "No moments survive from a start with parallel spins.", "The band gap is indirect, from a point near k = (1, 0.11, 0) to the zone-boundary point k = (0, 0, 0.5). The least direct gap lies at a point near k = (0, 0.11, 0.5). Here k is in the reciprocal axes of the conventional cell."], "on_the_method": {"known_error": "On compounds with a large volume per atom in our tests, it missed measured formation enthalpies by 0.06 eV per atom and volumes by 1.7% on average. Its competing phases and elements may have used any of our builds. Put on one zero, their energies agreed within 0.13 meV per atom in nine of ten, but about one magnetic run in fifty ended in another state."}}, "run_times": {"relaxation_and_ground_state": ["The learned potential PET-MAD, first guess at the structure, which DFT may not use (7 atoms): 11 s on 4 vCPUs (AMD EPYC).", "r²SCAN+rVV10 single point, 2 runs (7 atoms): 12 s (24 k-points) and 21 s (45 k-points, spin-polarised) on 4 vCPUs (Intel Xeon).", "r²SCAN+rVV10 relaxation (7 atoms, 45 k-points, 9 steps): 41 s on 4 vCPUs (Intel Xeon).", "r²SCAN+rVV10 relaxation (7 atoms, 200 k-points, 5 steps): 19 s on 16 vCPUs (Intel Xeon).", "r²SCAN+rVV10 single point with band energies (7 atoms, 45 k-points, bands at 100 k-points): 4 s on 16 vCPUs (AMD EPYC).", "r²SCAN+rVV10 single point with band energies, 5 runs (7 atoms, 45 k-points): from 14 s (bands at 17 k-points) to 28 s (bands at 61 k-points) on 4 vCPUs (Intel Xeon), summing to 96 s.", "r²SCAN+rVV10+SOC single point with band energies, 2 runs (7 atoms, 24 k-points): 5 s (with a search for the band edges over many further k-points) and 9 s (bands at 13 k-points) on 16 vCPUs.", "Together these used 22 vCPU-minutes."]}}